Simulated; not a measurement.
{"formula": "C13H11BF2N2O", "space_group": "P-1", "property": "refractive index and optical absorption", "method": {"name": "r²SCAN+rVV10 by independent particles, moved to HSE06's gap, without excitons, local fields, phonons or spin–orbit coupling", "program": "dft", "known_error": "In our tests on three crystals of molecules or rare-gas atoms the refractive index was 6 to 9% too high, partly because their relaxed cells are denser than the measured ones."}, "notes": ["Local fields, which are strong in a molecule or a molecular ion, would lower the index most along its bonds, and can halve the birefringence, though they hardly changed a carbonate's.", "The onsets rest on HSE06's gap, which is too narrow in such crystals, and leave out excitons, which lower a real edge and so take back much of that error, or reverse it. In our two tests, that gap lay 0.3 and 0.4 eV above the measured edge of absorption.", "Coordinates of k are in the reciprocal axes of the conventional cell.", "The remaining notes are on the crystal's structure and ground state.", "In a crystal of molecules, the gap in r²SCAN+rVV10 was typically 35 to 45% narrower than by G₀W₀ in our tests."], "values": {"refractive_index_at_long_wavelengths": 1.83, "electronic_permittivity": 3.33, "refractive_index_at_589_nm": 1.92, "refractive_index_at_589_nm_by_polarisation": {"nearly perpendicular to the ac plane": 1.68, "at 26° from c": 1.98, "at 25° from a": 2.08}, "birefringence_at_long_wavelengths": 0.298, "birefringence_at_589_nm": 0.409, "abbe_number": 9.9, "onset_of_direct_absorption_at_1_per_μm_eV": 3.41, "onset_above_band_gap_eV": 0.02, "onset_of_direct_absorption_at_10_per_μm_eV": 3.43, "direct_absorption_at_589_nm_per_μm": 0, "efficiency_of_an_ideal_solar_cell_0.5_μm_thick_by_direct_absorption_percent": 1.6}, "structure": {"cell": {"a": 8.6, "b": 8.523, "c": 9.126, "alpha": 64.11, "beta": 89.04, "gamma": 72.31}, "sites": [["C", "2i", 0.0425, 0.2646, 0.0526], ["C", "2i", 0.0963, 0.2912, 0.4354], ["C", "2i", 0.1544, 0.2757, 0.2908], ["C", "2i", 0.1523, 0.0789, 0.0717], ["C", "2i", 0.153, 0.9153, 0.2051], ["C", "2i", 0.182, 0.293, 0.5607], ["C", "2i", 0.2576, 0.7495, 0.2159], ["C", "2i", 0.3113, 0.2674, 0.2427], ["C", "2i", 0.3477, 0.2768, 0.5804], ["C", "2i", 0.3452, 0.9228, 0.9643], ["C", "2i", 0.357, 0.7524, 0.0934], ["C", "2i", 0.4476, 0.2593, 0.327], ["C", "2i", 0.4661, 0.2607, 0.4785], ["H", "2i", 0.0822, 0.7068, 0], ["H", "2i", 0.0748, 0.9185, 0.2987], ["H", "2i", 0.0903, 0.3698, 0.9653], ["H", "2i", 0.1125, 0.303, 0.6583], ["H", "2i", 0.2617, 0.6201, 0.3193], ["H", "2i", 0.3269, 0.2658, 0.125], ["H", "2i", 0.3868, 0.278, 0.6925], ["H", "2i", 0.4194, 0.9328, 0.8651], ["H", "2i", 0.4426, 0.6264, 0.0986], ["H", "2i", 0.4115, 0.7506, 0.4807], ["H", "2i", 0.442, 0.75, 0.7323], ["B", "2i", 0.1237, 0.7138, 0.7043], ["O", "2i", 0.0605, 0.6949, 0.5631], ["N", "2i", 0.0295, 0.2758, 0.2062], ["N", "2i", 0.2463, 0.0835, 0.9531], ["F", "2i", 0.1661, 0.8734, 0.6478], ["F", "2i", 0.2593, 0.5613, 0.7999]], "relaxed_in": "r²SCAN+rVV10", "starting_structure": "a measured one from the Crystallography Open Database"}, "ground_state": {"method": "r²SCAN+rVV10", "program": "dft", "energy_above_hull_meV_per_atom": 226, "magnetic_order": "none"}, "notes_on_the_results": {"notes": ["Every transition is moved up by 0.68 eV, which makes the least direct gap 3.41 eV, as in HSE06. The band gap in HSE06 is 3.39 eV, and without phonons nothing is absorbed between the two.", "The transition across r²SCAN+rVV10's least direct gap, at a point near k = (0.4, 0.2, −0.03), is weak: its Kane energy 2|p|²/m is 0.01 eV, as a mean over polarisations. The first transition at that point whose mean Kane energy is 1 eV or more lies 0.25 eV higher. But absorption is strong just above that gap, so the transition across the least direct gap doesn't describe the edge.", "Some polarisation reaches 1 per μm at 3.41 eV, and at 4.16 eV all of them do, a spread of 0.75 eV. The first polarisation lies at 19° from c and the last nearly perpendicular to the ac plane, 89° apart.", "Up to 10 eV, the mean ε₂, smoothed by 0.1 eV, has 5 peaks, of which the lowest in energy and the most prominent are 5.3 at 3.7 eV, 4.7 at 5.0 eV, 2.9 at 5.9 eV and 3.3 at 6.4 eV.", "The remaining notes are on the crystal's structure and ground state.", "Its volume ends 7% smaller and its cell's b ends 6% shorter than in the measured structure from which it began. The calculation leaves out thermal and zero-point expansion."]}, "run_times": {"this_property": ["HSE06 single point with band energies (60 atoms, 3×3×3 k-mesh, bands at 9 k-points): 47 s on 32 vCPUs (AMD EPYC).", "r²SCAN+rVV10 single point with independent-particle optics (60 atoms, 36 k-points, 237 bands, k·p interpolation between the k-points): 47 s on 16 vCPUs (AMD EPYC).", "r²SCAN+rVV10 single point with independent-particle optics (60 atoms, 36 k-points, 1 k-point for the optics, 83 empty bands): 34 s on 16 vCPUs (AMD EPYC).", "Together these used 47 vCPU-minutes."]}}